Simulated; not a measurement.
{"formula": "Nb14WPd", "space_group": "Cmmm", "property": "orbital make-up of the electronic states", "method": {"name": "r²SCAN, with Löwdin's projections of the states", "program": "our DFT code", "known_error": "In our tests on 61 crystals, our DFT code and VASP agreed within 0.05 eV on a centre and 1 point on a share nine times in ten, but another choice of orbitals often changes a share by 10 to 60% of itself, and typically moves a centre by 0.1 eV, or by 0.3 for an early metal's d and 0.7 for a metal's p."}, "notes": ["Our DFT code projects the states on free atoms' orbitals, made orthogonal by Löwdin's method, and our own script averages over energy, so counts and shares are approximate.", "A shell's centre is the mean energy of the middle 80% of its filled states, over all its element's atoms, and its marks are the means around their 10% and 90% points. Its count includes its share of the bonds, so a formally empty shell has one too.", "Energies are from the Fermi level, and states are counted down to −12 eV, or −17 for Nb 4d and W 5d. A shell may have gaps between its marks, so its centre is a mean and needn't be a level. Weight in a distant band can pull a mark far out, and the centre too.", "Densities of states are of both spins, and are converged to about 5%, except beside narrow peaks and in dips. Those at the Fermi level are averaged over about 0.1 eV, so beside a steep edge they take in its tail.", "The rest of the states lies in shells that aren't named, such as most elements' outer s, or in no orbital, as between the atoms. Most metals' empty p shells aren't projected on, so their neighbours' counts and shares take in part of that weight.", "These states are calculated without spin–orbit coupling, which would split W 5d."], "structure": {"cell": {"a": 6.558, "b": 9.406, "c": 9.14}, "sites": [["Nb", "2a", 0, 0, 0], ["Nb", "2b", 0.5, 0, 0], ["Nb", "4e", 0.25, 0.25, 0], ["Nb", "4f", 0.25, 0.25, 0.5], ["Nb", "8n", 0, 0.2492, 0.2532], ["Nb", "8o", 0.2564, 0, 0.2537], ["W", "2c", 0.5, 0, 0.5], ["Pd", "2d", 0, 0, 0.5]], "relaxed_in": "r²SCAN", "starting_structure": "a calculated one from the Alexandria database"}, "values": {"filled_shells": {"Nb 4d": {"electrons_per_atom": 4.2, "centre_eV": -1.76, "lower_mark_eV": -3.6, "upper_mark_eV": -0.4}, "W 5d": {"electrons_per_atom": 5.0, "centre_eV": -1.95, "lower_mark_eV": -3.7, "upper_mark_eV": -0.5}, "Pd 4d": {"electrons_per_atom": 9.1, "centre_eV": -4.01, "lower_mark_eV": -4.6, "upper_mark_eV": -2.1}}, "states_at_the_fermi_level_per_eV_per_atom": 0.94, "mean_states_per_eV_per_atom_in_ranges_from_the_fermi_level": {"−1.5 to 0 eV": 1.32, "−0.3 to 0 eV": 1.16, "0 to 0.3 eV": 0.84, "0 to 1.5 eV": 0.66}, "shares_at_the_fermi_level_percent": {"Nb 4d": 81, "W 5d": 3, "Pd 4d": 2, "the rest": 14}, "states_at_the_fermi_level_per_eV_per_atom_of_its_element": {"Nb 4d": 0.87, "W 5d": 0.48, "Pd 4d": 0.25}}, "ground_state": {"method": "r²SCAN", "program": "our DFT code", "energy_above_hull_meV_per_atom": 21, "magnetic_order": "none"}, "notes_on_the_results": {"notes": ["Within 1.5 eV of the Fermi level the density of states, per eV and atom and averaged over about 0.1 eV, is highest (1.55) at −0.45 eV. It stays above half of that from −2.03 to +0.23 eV, which reaches beyond those 1.5 eV. Within 1.5 eV of the Fermi level it is lowest (0.44) at +1.30 eV."]}, "run_times": {"this_property": ["Our DFT code, r²SCAN single point with density of states (16 atoms, 196 k-points, 1,152-point k-mesh for the density of states): 47 s on 16 vCPUs (AMD EPYC)."]}}